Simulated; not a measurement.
{"formula": "Sr(NO3)2", "space_group": "Pa-3", "property": "point defect", "of": {"defect": "Ba on Sr's site"}, "method": {"name": "HSE06 supercell at one k-point, with the atoms held where r²SCAN left them after a search in PBEsol, and corrected for its size", "program": "VASP 6.6.1, with our DFT code for the band gap and the permittivities, and pydefect 0.10.1 for the correction"}, "notes": ["An electron that might trap itself beside it wasn't sought.", "The remaining notes are on the crystal's structure and ground state.", "The gap in r²SCAN is typically 20 to 30% too narrow, by our tests."], "caution": "Some of these results are doubtful; see the notes after them.", "structure": {"cell": {"a": 7.767}, "sites": [["Sr", "4a", 0, 0, 0], ["N", "8c", 0.3412, 0.3412, 0.3412], ["O", "24d", 0.0273, 0.7296, 0.7806]], "relaxed_in": "r²SCAN", "starting_structure": "a measured one from the Crystallography Open Database"}, "values": {"stable_charges": null, "transition_levels": null}, "ground_state": {"method": "r²SCAN", "program": "our DFT code", "energy_above_hull_meV_per_atom": 0, "magnetic_order": "none"}, "notes_on_the_results": {"notes": ["Charges from +2 to −2 were calculated, in a supercell of 72 atoms whose images lie 11.0 Å apart. There, at one mean-value k-point, away from Γ, VASP relaxed 15 defect structures with PBEsol, and then, with r²SCAN, the best at each charge that the defect held. A relaxation stops, often at its first step in the second functional, once it is predicted to gain under 4 meV more in the first or 8 meV in the second, and that gain is counted. One that runs out of steps may have up to 50 meV left. The size correction (after Kumagai and Oba) uses a static permittivity of 5.6.", "VASP then ran HSE06 on three of the defect's structures and on the perfect cell, with the atoms held. Those are the states that were stable in r²SCAN or might become so, and the hybrid hasn't tested any other charge. The valence-band top is the perfect cell's highest level, moved by r²SCAN's step from its k-point to the true top, and the gap of 5.9 eV is HSE06's by our DFT code.", "Its levels in HSE06 aren't settled, since not every run finished soundly.", "Counting from the valence-band top, the study from r²SCAN's energies, in the same gap, has (+1/0) at 0.71 eV. That study's energy at a charge of +1 isn't plain r²SCAN's, whose self-interaction tends to spread a carrier. The trapped hole's energy is taken from its orbital, as calculated in the same structure without that carrier. Not all of that study's levels are settled.", "These further numbers aren't settled. HSE06 has only a state at a charge of 0, and so no level."], "on_the_method": {"known_error": "This sort of defect wasn't checked systematically, but donors' levels deeper than 0.1 eV were 0.3 eV from measured ones on average, and anion vacancies' 0.5 eV."}}, "run_times": {"this_property": ["Our DFT code, r²SCAN single point (36 atoms, 3×3×3 k-mesh): 7 s on 4 vCPUs (Intel Xeon 6975P-C).", "Our DFT code, HSE06 single point (36 atoms, 3×3×3 k-mesh): 44 s on 16 vCPUs (AMD EPYC).", "Our DFT code, HSE06 single point with band energies (36 atoms, 3×3×3 k-mesh, bands at 1 k-point): 76 s on 16 vCPUs (AMD EPYC).", "Our DFT code, r²SCAN single point with band energies (36 atoms, 54 k-points, bands at 4 k-points): 16 s on 4 vCPUs (AMD EPYC).", "Our DFT code, r²SCAN DFPT Γ-point phonons, permittivity and Born charges with their ground state (36 atoms, 3×3×3 k-mesh, further k-points of its own for the field's response): 47 s on 16 vCPUs (AMD EPYC).", "pydefect, finite-size charge corrections, 18 runs: 2 to 4 s each on 4 vCPUs, summing to 47 s.", "Its runs, timed or not, include those on the perfect crystal, and the semilocal search for the defect's structures."]}}